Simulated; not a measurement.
{"formula": "Fe", "space_group": "Fm-3m", "property": "surface energy and work function", "of": {"face": "(1 1 1)", "termination": "Fe, with Fe at 2.11 Å beneath it as cut"}, "method": {"name": "r²SCAN on a slab", "program": "dft", "known_error": "In our r²SCAN tests on four faces of Fe and Ni, work functions were 0.25 to 1.0 eV too low, and Fe's mean surface energy matched measurement; other magnets' are untested."}, "notes": ["The slab was started in the crystal's magnetic order, and no other was tried at the face.", "The surface stress is rough: in our test on one face of a metal, it went from 0.8 to 1.9 N/m with the mesh and the thickness.", "The moments are sizes, for each element's outermost atoms, however deep those lie. Each is within a sphere whose radius is about 0.4 of its atom's shortest bond, so a change in that bond at the face changes the value by that alone.", "The cut breaks 52.0 Fe–Fe (2.58 Å) bonds per nm², for the two new faces together.", "The slab is bare and stoichiometric. A learned potential (PET-OMat) chose its cut and starting positions, from which r²SCAN relaxed it. A reconstruction may have been missed, and no other thickness was tried.", "The remaining notes are on the crystal's structure and ground state.", "A real form can lie above another if it is made at high pressure or temperature. DFT can also misrank two forms, as r²SCAN puts rutile above anatase, and hcp Co above bcc.", "r²SCAN can give a metal moments that are too large, or that the real one lacks, and can choose the wrong order."], "caution": "The crystal's structure or ground state is in some doubt; see the notes after the results.", "structure": {"cell": {"a": 3.649}, "sites": [["Fe", "4a", 0, 0, 0]], "relaxed_in": "r²SCAN", "starting_structure": "a measured one from the Crystallography Open Database", "slab": {"atoms": 7, "thickness_A": 14.7, "surface_cell": {"a": 2.58, "b": 2.58, "gamma": 120.0}}}, "values": {"surface_energy_J_per_m2": 2.42, "work_function_eV": 4.8, "tensile_surface_stress_averaged_over_directions_N_per_m": 1.6, "outer_atoms_move_out_from_slab_middle_A": {"Fe": -0.03}, "moment_within_spheres_of_topmost_atoms_μB": {"Fe": 3.04}, "their_moment_within_spheres_in_the_crystal_μB": {"Fe": 2.93}}, "measured": ["Measured on Fe (γ, Fm-3m): mean surface energy 2.15 J/m² (high temperature, near melting point).", "Measured on Fe (γ, Fm-3m): mean surface energy 2.15 J/m² (high temperature, printed temperature unit doubtful).", "Measured on Fe (γ, Fm-3m): work function 4.31 eV (thermionic).", "Measured on Fe (γ, Fm-3m): work function 4.68 eV (photoelectric)."], "ground_state": {"method": "r²SCAN", "program": "dft", "energy_above_hull_meV_per_atom": 102, "magnetic_order": "ferromagnetic"}, "notes_on_the_results": {"notes": ["The remaining notes are on the crystal's structure and ground state.", "Another structure of this formula, a measured one (COD 9006587) in space group Im-3m, lies 102 meV per atom below the crystal."]}, "run_times": {"this_property": ["The learned potential PET-OMat, first guess at the structure, which DFT may not use (1 atom): 12 s on 4 vCPUs (AMD EPYC).", "The learned potential PET-OMat, screening and relaxations of candidate slabs, 3 runs (at most 96 atoms): from 13 s (1 face) to 31 s (7 faces) on 16 vCPUs, summing to 59 s.", "r²SCAN relaxation in a fixed cell (7 atoms, 196 k-points, spin-polarised, cell with vacuum, 4 steps): 54 s on 4 vCPUs (Intel Xeon Platinum 8488C).", "r²SCAN relaxation in a fixed cell, 2 runs (spin-polarised, cell with vacuum): 55 s (9 atoms, 196 k-points, 5 steps) and 97 s (12 atoms, 140 k-points, 4 steps) on 16 vCPUs (AMD EPYC).", "r²SCAN single point, 5 runs (spin-polarised): from 30 s (7 atoms, 441 k-points, cell with vacuum) to 2.7 min (1 atom, 16,065 k-points) on 4 vCPUs, summing to 6.4 min.", "r²SCAN single point (12 atoms, 315 k-points, spin-polarised, cell with vacuum): 59 s on 16 vCPUs (AMD EPYC).", "Together these used 1.7 vCPU-hours.", "These runs were for 3 cuts of its faces together."]}}